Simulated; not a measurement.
{"formula": "CsScMo2O8", "space_group": "P-3m1", "property": "point defect", "of": {"defect": "Mo on Sc's site"}, "method": {"name": "r²SCAN supercell at one k-point, searched from several starting structures in PBEsol, corrected for its size, and set against HSE06's band edges", "program": "VASP 6.6.1, with our DFT code for the band edges and the permittivity, and pydefect 0.10.1 for the correction"}, "notes": ["Charges from +3 to −3 were calculated, in a supercell of 48 atoms whose images lie 10.0 Å apart. There, at one mean-value k-point, away from Γ, VASP relaxed 27 defect structures with PBEsol, and then, with r²SCAN, the best at each charge that the defect held. A relaxation stops, often at its first step in the second functional, once it is predicted to gain under 4 meV more in the first or 8 meV in the second, and that gain is counted. One that runs out of steps may have up to 50 meV left. The size correction (after Kumagai and Oba) uses a static permittivity of 5.5 to 8.4 by axis.", "Where Mo has a partly filled d or f shell, its levels are less sure, since r²SCAN misplaces such a shell.", "The remaining notes are on the crystal's structure and ground state.", "In a wide-gap oxide of Ti, V, Nb, Ta, Mo or W, the gap in r²SCAN is typically 0 to 15% below the measured edge of absorption, by our tests."], "caution": "Some of these results are doubtful; see the notes after them.", "values": {"host_band_gap_eV": 5.21, "stable_charges": [3, 2, 1, 0], "further_charges_may_be_stable": true, "transition_levels": [{"charges": "+3/+2", "above_valence_band_eV": 1.38, "below_conduction_band_eV": 3.83}, {"charges": "+2/+1", "above_valence_band_eV": 2.22, "below_conduction_band_eV": 2.98}, {"charges": "+1/0", "above_valence_band_eV": 3.11, "below_conduction_band_eV": 2.09}], "formation_energy_with_fermi_level_at_valence_band_top_eV": {"+3": -6.32, "+2": -4.94, "+1": -2.72, "0": 0.39}, "formation_energy_with_fermi_level_in_mid_gap_eV": -0.12, "growth_for_these_energies": {"favours_the_defect": "most", "chemical_potentials_from_elements_at_0_K_eV": {"Mo": -1.82, "Sc": -6.78}, "in_equilibrium_with": ["solid MoO₂ from the Materials Project", "solid Cs₂Mo₃O₁₀ from the Materials Project"]}, "opposite_growth": {"chemical_potentials_from_elements_at_0_K_eV": {"Mo": -5.68, "Sc": -7.99}, "in_equilibrium_with": ["O₂ gas at 1000 K and 1 bar", "solid Sc₂O₃ from the Materials Project", "solid Cs₂MoO₄ from the Materials Project"], "adds_to_formation_energy_eV": 2.65}, "unpaired_electrons": {"+3": 0, "+2": 1, "+1": 2, "0": 3}, "capture_of_a_carrier": {"charge_before": 2, "captures": "electron", "zero_phonon_line_eV": 2.99, "relaxation_energy_eV": 0.64, "mean_phonon_energy_meV": 104, "huang_rhys_factor": 6.2, "classical_barrier_to_nonradiative_capture_eV": 2.14, "emission_peak_if_radiative_eV": 2.34, "emission_width_at_300_K_eV": 0.62}}, "structure": {"cell": {"a": 5.837, "c": 8.083}, "sites": [["Cs", "1a", 0, 0, 0], ["Sc", "1b", 0, 0, 0.5], ["Mo", "2d", "1/3", "2/3", 0.2777], ["O", "2d", "1/3", "2/3", 0.0646], ["O", "6i", 0.1662, 0.8338, 0.3464]], "relaxed_in": "r²SCAN", "starting_structure": "a calculated one from the Materials Cloud three-dimensional crystals database, as copied in the data set Massive Atomic Diversity"}, "ground_state": {"method": "r²SCAN", "program": "our DFT code", "energy_above_hull_meV_per_atom": 0, "magnetic_order": "none"}, "notes_on_the_results": {"notes": ["Aligned by the mean electrostatic potential, HSE06's valence-band top lies 0.69 eV below r²SCAN's, and its conduction-band bottom 0.39 eV above r²SCAN's, whose gap is 4.13 eV with the supercell's settings. Unless it is said below, a deep level stays put while those edges move, so its depth changes by that edge's shift.", "At a charge of +3, it has 6 O at 1.90 Å, where Sc had 6 O at 2.09 Å. At a charge of +2, with one unpaired electron and 78% of the atoms' spin on one Mo, it has 6 O at 1.94 Å, where Sc had 6 O at 2.09 Å. At a charge of +1, with two unpaired electrons and 78% of the atoms' spin on one Mo, it has 6 O at 1.99 Å, where Sc had 6 O at 2.09 Å. At a charge of 0, with three unpaired electrons and 76% of the atoms' spin on one Mo, it has 6 O at 2.04 Å, where Sc had 6 O at 2.09 Å. At a charge of −1, with two unpaired electrons and 80% of the atoms' spin on one Mo, it has 6 O at 2.03 Å, where Sc had 6 O at 2.09 Å.", "At a charge of +2 the defect can capture an electron from the conduction-band bottom, which frees 2.99 eV. The atoms then move, by 1.5 amu^½ Å in mass-weighted distance, and give 0.64 eV to phonons, so the emission peaks at 2.34 eV. Of that relaxation, 0.38 eV is the correction for the cell's size, mostly for the ions' polarisation beyond it. The motion and its forces are only those within the cell. By the forces that set off that motion, the phonons' mean energy is 104 meV, and so the Huang–Rhys factor is 6.2. That makes the band 0.61 eV wide at half its height in the cold, and 0.62 eV at 300 K. The two states' parabolas cross 2.1 eV up, which is the classical barrier to capture without light. Any error in HSE06's gap passes into these energies. Stiff modes rule the phonons' mean energy, so the Huang–Rhys factor is a lower bound. The electron is taken from its band's edge, though by this method it first traps itself in this crystal, by 0.50 eV, which would lower the zero-phonon line by as much. In our tests in GaN, this method's emission peaks were 0.15 to 0.9 eV too low.", "At a charge of −1, but for the move of the conduction-band bottom to HSE06's, electrons are bound hardly more deeply than in the perfect crystal, if at all, and may lie on the host. So that charge isn't counted. Whether a charge more negative than 0 is stable isn't known, since that turns on an energy that this method can't give.", "These numbers aren't settled, and are only for information. With the Fermi level at the valence-band top, the formation energy came out at 5.44 eV at a charge of −1, 11.05 eV at −2 and 17.40 eV at −3. Counted from the valence-band top, the runs put the level (0/−1) at 5.05 eV.", "O₂ is taken as no richer than at 1000 K and 1 bar, and all else is at 0 K. With the Fermi level less than 2.72 eV above the valence-band top its energy is below zero, so it would form until it had pushed the Fermi level back.", "The size correction reaches 2.8 eV, so the energy at a charge of +3 is less sure. Each charge's spin was chosen at a k-point that splits degenerate levels, and in PBEsol unless another came close there, so a higher one may be the true one. Only the nearest neighbours are listed, so longer bonds may be left out. In such a compound of Mo, HSE06's gap may be too wide as well as too narrow, and the levels' depths err with it. The edges' error also passes into the formation energies of charged states, and of those with a shallow or localised carrier."], "on_the_method": {"known_error": "This sort of defect wasn't checked systematically, but donors' levels deeper than 0.1 eV were 0.4 eV from measured ones on average, and anion vacancies' 0.6 eV; formation energies were 0.5 eV off for Schottky and Frenkel pairs, nearly all in halides, and a like calculation of neutral oxygen vacancies was 0.8 eV off."}}, "run_times": {"this_property": ["Our DFT code, r²SCAN single point (12 atoms, 48 k-points): 6 s on 4 vCPUs (AMD EPYC).", "Our DFT code, HSE06 single point (12 atoms, 36 k-points): 18 s on 16 vCPUs (AMD EPYC).", "Our DFT code, r²SCAN single point with band energies (12 atoms, 100 k-points, bands at 4 k-points): 7 s on 4 vCPUs (AMD EPYC).", "Our DFT code, r²SCAN DFPT Γ-point phonons, permittivity and Born charges with their ground state (12 atoms, 48 k-points, further k-points of its own for the field's response): 25 s on 16 vCPUs (AMD EPYC).", "pydefect, finite-size charge corrections, 32 runs: 2 to 3 s each on 4 vCPUs (AMD EPYC), summing to 82 s.", "Its runs, timed or not, include those on the perfect crystal, and any on an element, but not those behind its hull of competing phases."]}}